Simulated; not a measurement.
{"material": "amorphous Zr₀.₉Ti₀.₁O₂ on Si", "family": "amorphous insulators on silicon, germanium and other cubic channels", "design": {"channel": "Si", "host": "Zr", "guest": "Ti", "share": 0.1, "nitrogen": 0}, "what": "one cell of amorphous Zr₀.₉Ti₀.₁O₂", "formula": "Ti3Zr30O66", "method": "Quenched from the melt with the learned potential PET-MAD, which also gave the vibrations, and relaxed with its cell in r²SCAN (our DFT code). The gap with vibrations is from one snapshot, so its difference from the gap at rest is noisy. A gap is at Γ. It passes over one filled level for every 20 anions, and up to as many empty ones that are spread over fewer than ten atoms. The optical permittivity is from r²SCAN in VASP.", "check_against_measurements": {"summary": "This method failed its check, against internal photoemission from one group on 12 channels and photoemission from seven groups on silicon. Between channels, a change in the insulator's conduction edge over the channel's valence edge was 0.68 eV off (root mean square), where 0.5 was allowed and predicting no change gives 0.70. A change of insulator was 0.69 eV off for electrons, against 0.64, and 0.87 for holes, against 0.92. Without silica, both were about twice as far off as predicting no change. Against internal photoemission, the conduction edges of insulators other than silica lay 0.5 eV too low on silicon, on average, and 0.5 eV too high on germanium. Barriers for holes were 0.7 eV too high on average, and Al₂O₃'s and HfO₂'s on silicon 0.9 to 2.3 eV too high. Nine of the alloy channels weren't compared, SiGe among them. The channel's gap, which the barrier for electrons subtracts, is unchecked, as are the density, the permittivity and the bonds.", "properties": {}}, "caveats": ["By our own rule, a cell is partly crystallised if its cations' strongest Bragg peak is over half a perfect crystal's. Glassy ones have 0.15 to 0.4 of it, and some lie between.", "The hybrid's gaps of these glasses can miss those of real films by about 2 eV either way. Silica's is 9.9 eV against a measured 8.9 (Afanas'ev and Stesmans, 2000)."], "quench_ps": 14.7, "partly_crystallised": false, "density_g_cm3": 5.034, "optical_permittivity_zz": 4.513, "gap_ev": {"r2scan": 4.136, "hse06": 5.354, "dielectric_dependent_pbe0": 5.844, "dielectric_dependent_pbe0_with_vibrations": 5.613}, "cations": {"Ti": {"anions_around": 5.667, "median_bond_angstrom": 1.915}, "Zr": {"anions_around": 6.433, "median_bond_angstrom": 2.128}}, "largest_force_left_ev_angstrom": 0.041, "structure_from_learned_potential": {"lattice_angstrom": [[10.927, 0.0, 0.0], [0.0, 10.927, 0.0], [0.0, 0.0, 10.927]], "sites_fractional": [["Ti", 0.0409, 0.7022, 0.83], ["Zr", 0.6034, 0.7616, 0.4628], ["Ti", 0.0085, 0.3867, 0.8947], ["Zr", 0.3813, 0.3267, 0.4608], ["Zr", 0.531, 0.3579, 0.1306], ["O", 0.4439, 0.1435, 0.4965], ["O", 0.716, 0.298, 0.1196], ["Zr", 0.7301, 0.9844, 0.6005], ["O", 0.6705, 0.2065, 0.4154], ["O", 0.0621, 0.0685, 0.7352], ["O", 0.0452, 0.2884, 0.1979], ["O", 0.447, 0.2577, 0.2909], ["O", 0.3017, 0.278, 0.6429], ["Zr", 0.5398, 0.0899, 0.3415], ["O", 0.2487, 0.7557, 0.1896], ["O", 0.7191, 0.1907, 0.8808], ["O", 0.0655, 0.5319, 0.424], ["O", 0.6073, 0.7377, 0.0858], ["Zr", 0.67, 0.62, 0.2209], ["O", 0.2603, 0.0331, 0.6371], ["O", 0.2308, 0.1688, 0.1406], ["O", 0.3564, 0.0729, 0.86], ["Zr", 0.8184, 0.8641, 0.9192], ["O", 0.6383, 0.5119, 0.0766], ["Zr", 0.3331, 0.6957, 0.6518], ["O", 0.2517, 0.519, 0.6459], ["Zr", 0.1422, 0.1695, 0.5739], ["Zr", 0.5599, 0.6079, 0.9378], ["O", 0.7415, 0.7988, 0.5924], ["O", 0.8183, 0.159, 0.6187], ["O", 0.2226, 0.4135, 0.893], ["O", 0.3059, 0.469, 0.359], ["O", 0.0513, 0.3163, 0.6384], ["O", 0.0302, 0.9688, 0.2071], ["O", 0.1492, 0.7689, 0.7231], ["Zr", 0.8434, 0.9371, 0.2565], ["Zr", 0.0461, 0.1237, 0.0996], ["O", 0.7012, 0.5348, 0.8352], ["O", 0.8452, 0.5418, 0.2455], ["O", 0.8551, 0.3432, 0.3901], ["Zr", 0.6738, 0.3522, 0.8023], ["O", 0.7728, 0.773, 0.3222], ["O", 0.8871, 0.0469, 0.9797], ["O", 0.8234, 0.9686, 0.7607], ["Zr", 0.4202, 0.1239, 0.6798], ["Zr", 0.2517, 0.5391, 0.0304], ["Zr", 0.9022, 0.1417, 0.8093], ["O", 0.1806, 0.9756, 0.011], ["Zr", 0.5217, 0.9027, 0.8487], ["O", 0.0225, 0.8598, 0.9044], ["O", 0.5136, 0.2789, 0.7346], ["Zr", 0.221, 0.3359, 0.2403], ["O", 0.8822, 0.8203, 0.0951], ["O", 0.8224, 0.0042, 0.431], ["O", 0.0338, 0.5314, 0.7908], ["O", 0.1572, 0.5088, 0.1814], ["O", 0.2118, 0.2535, 0.4141], ["Zr", 0.434, 0.7963, 0.16], ["Zr", 0.7591, 0.6249, 0.6789], ["O", 0.5083, 0.4249, 0.5386], ["O", 0.6311, 0.7588, 0.832], ["O", 0.4031, 0.636, 0.0488], ["O", 0.876, 0.3342, 0.8087], ["O", 0.5176, 0.7076, 0.3052], ["O", 0.9215, 0.6106, 0.5857], ["Zr", 0.9078, 0.6378, 0.3918], ["Zr", 0.0723, 0.4888, 0.609], ["Zr", 0.7168, 0.1199, 0.0578], ["O", 0.3491, 0.3919, 0.1107], ["O", 0.4195, 0.9801, 0.2246], ["O", 0.5124, 0.4089, 0.9204], ["O", 0.9416, 0.434, 0.0307], ["O", 0.8708, 0.1429, 0.1896], ["O", 0.5199, 0.1712, 0.0695], ["O", 0.6616, 0.9619, 0.9626], ["O", 0.4193, 0.8936, 0.004], ["O", 0.5853, 0.9443, 0.4605], ["O", 0.7312, 0.4333, 0.6356], ["Zr", 0.202, 0.6326, 0.3364], ["Zr", 0.0795, 0.8227, 0.1009], ["Ti", 0.8578, 0.1785, 0.454], ["Zr", 0.8741, 0.3593, 0.1958], ["O", 0.6768, 0.0113, 0.2165], ["O", 0.4133, 0.5882, 0.8021], ["O", 0.5714, 0.013, 0.7041], ["O", 0.2701, 0.7167, 0.4799], ["O", 0.032, 0.733, 0.294], ["O", 0.5089, 0.6965, 0.5977], ["Zr", 0.3621, 0.0682, 0.0604], ["Zr", 0.1938, 0.9523, 0.8053], ["O", 0.1214, 0.6687, 0.9803], ["Zr", 0.3674, 0.4105, 0.7758], ["O", 0.0131, 0.1324, 0.4524], ["Zr", 0.6707, 0.403, 0.4589], ["O", 0.8691, 0.7127, 0.8112], ["O", 0.5988, 0.4535, 0.2891], ["O", 0.7149, 0.5945, 0.4551], ["O", 0.3605, 0.8469, 0.7641], ["O", 0.0401, 0.2195, 0.9324]]}, "structure_after_r2scan": {"lattice_angstrom": [[10.879, 0.076, 0.056], [0.076, 11.057, -0.007], [0.056, -0.007, 10.795]], "sites_fractional": [["Ti", 0.0429, 0.7021, 0.8299], ["Zr", 0.6032, 0.7641, 0.4649], ["Ti", 0.0096, 0.3852, 0.8916], ["Zr", 0.3776, 0.3289, 0.4607], ["Zr", 0.5295, 0.3568, 0.1318], ["O", 0.4421, 0.1447, 0.4953], ["O", 0.7157, 0.2999, 0.1102], ["Zr", 0.7335, 0.9843, 0.6001], ["O", 0.6686, 0.2074, 0.4142], ["O", 0.0628, 0.0684, 0.7354], ["O", 0.0449, 0.2921, 0.198], ["O", 0.4433, 0.2596, 0.2898], ["O", 0.3014, 0.2751, 0.6447], ["Zr", 0.5383, 0.0906, 0.3414], ["O", 0.2471, 0.7643, 0.1932], ["O", 0.7197, 0.189, 0.8772], ["O", 0.0663, 0.533, 0.4219], ["O", 0.6073, 0.7362, 0.0884], ["Zr", 0.6666, 0.6162, 0.2251], ["O", 0.2627, 0.0336, 0.6371], ["O", 0.23, 0.1698, 0.1409], ["O", 0.3608, 0.0683, 0.8609], ["Zr", 0.8201, 0.8657, 0.9189], ["O", 0.6328, 0.5113, 0.0802], ["Zr", 0.3343, 0.6931, 0.6525], ["O", 0.2556, 0.5156, 0.6405], ["Zr", 0.1428, 0.1696, 0.5746], ["Zr", 0.5581, 0.6086, 0.9402], ["O", 0.7435, 0.7994, 0.5917], ["O", 0.8171, 0.16, 0.6169], ["O", 0.2256, 0.4067, 0.887], ["O", 0.3061, 0.4696, 0.3563], ["O", 0.0536, 0.3171, 0.6429], ["O", 0.0263, 0.9697, 0.2071], ["O", 0.1509, 0.7671, 0.7204], ["Zr", 0.8419, 0.9314, 0.256], ["Zr", 0.0459, 0.1251, 0.1013], ["O", 0.7024, 0.5354, 0.8393], ["O", 0.844, 0.5407, 0.2447], ["O", 0.8522, 0.3427, 0.3907], ["Zr", 0.6744, 0.3532, 0.8038], ["O", 0.7697, 0.7721, 0.3244], ["O", 0.8876, 0.0472, 0.9804], ["O", 0.8284, 0.9689, 0.7587], ["Zr", 0.4225, 0.124, 0.6811], ["Zr", 0.2561, 0.5378, 0.0198], ["Zr", 0.9017, 0.1428, 0.8083], ["O", 0.1798, 0.9779, 0.0106], ["Zr", 0.5217, 0.9014, 0.8483], ["O", 0.025, 0.8594, 0.903], ["O", 0.5166, 0.2736, 0.7366], ["Zr", 0.2207, 0.339, 0.237], ["O", 0.8824, 0.8204, 0.0944], ["O", 0.8243, 0.0042, 0.4298], ["O", 0.0374, 0.5324, 0.7914], ["O", 0.161, 0.5122, 0.1751], ["O", 0.2081, 0.261, 0.4156], ["Zr", 0.4337, 0.7974, 0.1634], ["Zr", 0.7557, 0.6278, 0.6834], ["O", 0.5027, 0.4216, 0.5479], ["O", 0.6308, 0.7564, 0.8326], ["O", 0.4022, 0.6349, 0.0589], ["O", 0.8752, 0.3348, 0.8082], ["O", 0.5145, 0.7079, 0.3103], ["O", 0.9188, 0.6067, 0.5863], ["Zr", 0.9055, 0.6367, 0.3918], ["Zr", 0.0741, 0.487, 0.6079], ["Zr", 0.717, 0.1209, 0.057], ["O", 0.349, 0.3901, 0.1042], ["O", 0.4204, 0.9816, 0.226], ["O", 0.514, 0.4113, 0.9165], ["O", 0.9431, 0.4365, 0.0287], ["O", 0.8703, 0.1506, 0.1917], ["O", 0.5201, 0.1703, 0.0725], ["O", 0.6617, 0.9629, 0.9602], ["O", 0.4186, 0.8922, 0.0054], ["O", 0.5859, 0.945, 0.4594], ["O", 0.7294, 0.436, 0.6373], ["Zr", 0.2019, 0.6328, 0.333], ["Zr", 0.0825, 0.8254, 0.1011], ["Ti", 0.8574, 0.1782, 0.4492], ["Zr", 0.872, 0.3594, 0.1933], ["O", 0.6796, 0.0118, 0.2149], ["O", 0.4011, 0.5892, 0.8133], ["O", 0.5721, 0.0098, 0.7027], ["O", 0.2749, 0.7129, 0.4782], ["O", 0.0302, 0.7333, 0.2939], ["O", 0.5146, 0.693, 0.6047], ["Zr", 0.3626, 0.0678, 0.0611], ["Zr", 0.1946, 0.9502, 0.8034], ["O", 0.1259, 0.671, 0.9799], ["Zr", 0.3713, 0.4092, 0.7692], ["O", 0.0142, 0.1332, 0.4526], ["Zr", 0.6683, 0.4019, 0.4629], ["O", 0.8703, 0.7134, 0.8124], ["O", 0.5958, 0.4503, 0.2935], ["O", 0.7116, 0.5933, 0.4525], ["O", 0.3612, 0.8456, 0.7624], ["O", 0.0383, 0.2198, 0.9331]]}, "run_times": ["r²SCAN and HSE06 on the channel's crystal in our DFT code (8 atoms): 26 s on 16 vCPUs (Intel Xeon).", "melt, quench and vibrations of the glass with PET-MAD, 6 runs (99 atoms): 1,673 to 2,534 s each on 4 vCPUs (AMD EPYC, Intel Xeon).", "r²SCAN relaxation of the glass in our DFT code, 6 runs (99 atoms): 88 to 442 s each on 16 vCPUs (AMD EPYC, Intel Xeon).", "levels of the glass in our DFT code, once with HSE06 and twice with dielectric-dependent PBE0, 6 runs (99 atoms): 208 to 513 s each on 16 vCPUs (AMD EPYC, Intel Xeon).", "melt and quench of the insulator on the channel with PET-MAD, 10 runs (215 atoms): 408 to 1,411 s each on 16 vCPUs (AMD EPYC, Intel Xeon).", "r²SCAN relaxation of the stack in our DFT code, 10 runs (215 atoms): 114 to 451 s each on 16 vCPUs (AMD EPYC, Intel Xeon)."]}